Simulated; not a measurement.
{"formula": "PbV(OH)2F3", "space_group": "P-1", "property": "magnetic ground state among collinear orders", "method": {"name": "r²SCAN+U+rVV10 (U = 1 eV on V)", "program": "dft", "known_error": "On oxides and halides with a U in our tests, it told rightly whether a magnet has a net moment or is an antiferromagnet in 158 of 184, missed measured ordered moments by 0.3 μB on average, and gave an order to 10 of 11 that really have none. Its competing phases and elements may have used any of our builds. Put on one zero, their energies agreed within 0.13 meV per atom in nine of ten, but about one magnetic run in fifty ended in another state."}, "notes": ["The moments are spins alone, and a site's is that within a sphere whose radius is about 0.4 of its atom's shortest bond.", "The values with spin–orbit coupling rest on a further run, with no atom moved and the spins started along c. All the others leave it out.", "In our tests on five chlorides and bromides, the gap in r²SCAN with a U was up to 1.5 eV too narrow. We have tested no fluoride, whose gap may be several eV too narrow."], "caution": "Some of these results are doubtful; see the notes after them.", "structure": {"cell": {"a": 5.132, "b": 6.24, "c": 6.988, "alpha": 74.61, "beta": 88.07, "gamma": 72.08}, "sites": [["Pb", "2i", 0.2063, 0.1839, 0.1877], ["V", "2i", 0.161, 0.3092, 0.6739], ["O", "2i", 0.1065, 0.6473, 0.5562], ["O", "2i", 0.1024, 0.6063, 0.1252], ["H", "2i", 0.2742, 0.6934, 0.5421], ["H", "2i", 0.2744, 0.6445, 0.1256], ["F", "2i", 0.2021, 0.9827, 0.7807], ["F", "2i", 0.4459, 0.278, 0.8739], ["F", "2i", 0.4427, 0.2375, 0.4889]], "relaxed_in": "r²SCAN+U+rVV10 (U = 1 eV on V)", "starting_structure": "a calculated one from the Open Quantum Materials Database"}, "values": {"magnetic_order": "antiferromagnetic", "kind_of_order_is_decided_in_this_method": true, "net_moment_μB_per_formula_unit": 0.0, "site_moments_μB": {"V": [1.51, -1.51]}, "with_spin_orbit": {"sizes_of_spin_moments_μB": {"V": 1.51}}, "without_it_on_the_same_k_points": {"sizes_of_spin_moments_μB": {"V": 1.51}}, "list_of_orders": [{"order": "the ground state's order (spins opposed in all of the V–V pairs at 3.05 Å, none at 5.03 Å, none at 5.39 Å and none at 5.57 Å)", "energy_meV_per_magnetic_atom": -4.5}, {"order": "spins opposed in all of the V–V pairs at 3.05 Å, none at 5.03 Å, all at 5.39 Å and all at 5.57 Å", "energy_meV_per_magnetic_atom": -4.5}, {"order": "spins opposed in all of the V–V pairs at 3.05 Å, none at 5.03 Å, all at 5.39 Å and none at 5.57 Å", "energy_meV_per_magnetic_atom": -4.5}, {"order": "spins opposed in all of the V–V pairs at 3.05 Å, none at 5.03 Å, none at 5.39 Å and all at 5.57 Å", "energy_meV_per_magnetic_atom": -4.5}, {"order": "parallel spins", "energy_meV_per_magnetic_atom": 0}]}, "ground_state": {"method": "r²SCAN+U+rVV10", "program": "dft", "energy_above_hull_meV_per_atom": 4}, "notes_on_the_results": {"notes": ["By their coarse meshes of k-points, the list's energies can be several meV off.", "Spins are opposed in all of the V–V pairs at 3.01 Å. The spins form alternating (102) layers, 2.7 Å apart.", "This is the lowest state found from 17 collinear starts. The list's distances and energies, per V, are from rougher runs with fewer k-points, on the structure relaxed from parallel spins. With the two compared states relaxed and with the full k-points, this state lies 7.0 meV per V below parallel spins. The list leaves out further states, from −4.4 up.", "The electrons with a U may settle in several states, and this is the lowest that a search found in this cell."]}}